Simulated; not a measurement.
{"formula": "Ba4GeO", "space_group": "C2/c", "property": "magnetic ground state among collinear orders", "method": {"name": "r²SCAN", "program": "dft", "known_error": "On metals with no moment on V to Ni or in an f shell in our tests, it told rightly whether a magnet has a net moment or is an antiferromagnet in 4 of 7, gave moments to 7 of 18 that have no magnetic order, and made weak magnets' moments several times too large. Its competing phases and elements may have used any of our builds. Put on one zero, their energies agreed within 0.13 meV per atom in nine of ten, but about one magnetic run in fifty ended in another state."}, "notes": ["The moments are spins alone, and a site's is that within a sphere whose radius is about 0.4 of its atom's shortest bond.", "A label such as Ba1 counts that element's sites, in the structure's order."], "caution": "Some of these results are doubtful; see the notes after them.", "structure": {"cell": {"a": 9.465, "b": 15.31, "c": 8.641, "beta": 121.94}, "sites": [["Ba", "8f", 0.1482, 0.2348, 0.1404], ["Ba", "8f", 0.2022, 0.044, 0.5117], ["Ge", "4e", 0, 0.871, 0.25], ["O", "4e", 0, 0.1372, 0.25]], "relaxed_in": "r²SCAN", "starting_structure": "a calculated one from the Alexandria database"}, "values": {"magnetic_order": "antiferromagnetic", "kind_of_order_is_decided_in_this_method": true, "net_moment_μB_per_formula_unit": 0.0, "site_moments_μB": {"Ba1": [0.01, -0.01], "Ba2": [0.02, -0.02], "Ge": [0.02, -0.02]}, "list_of_orders": [{"order": "the ground state's order (spins opposed in none of the Ba1–Ge pairs at 3.32 Å, all at 3.62 Å, all of the Ba2–Ge pairs at 3.69 Å, all of the Ba2–Ba2 pairs at 5.78 Å and all of the Ge–Ge pairs at 5.85 Å)", "energy_meV_per_magnetic_atom": -11.7}, {"order": "spins opposed in none of the Ba1–Ge pairs at 3.32 Å, none at 3.62 Å, none of the Ba2–Ge pairs at 3.69 Å, all of the Ba2–Ba2 pairs at 5.78 Å and none of the Ge–Ge pairs at 5.85 Å", "energy_meV_per_magnetic_atom": -10.6}, {"order": "spins opposed in none of the Ba1–Ge pairs at 3.32 Å, none at 3.62 Å and all of the Ge–Ge pairs at 5.85 Å", "energy_meV_per_magnetic_atom": -8.5}, {"order": "parallel spins", "energy_meV_per_magnetic_atom": 0}]}, "ground_state": {"method": "r²SCAN", "program": "dft", "energy_above_hull_meV_per_atom": null}, "notes_on_the_results": {"notes": ["By their coarse meshes of k-points, the list's energies can be several meV off.", "Spins are parallel out to 3.35 Å, and opposed in all of the Ba1–Ge pairs at 3.61 Å and in all of the Ba2–Ge pairs at 3.71 Å. Each spin is spread over several atoms or lies between them. The spin density's absolute value adds up to 1.40 μB per formula unit, and the moments within atomic spheres, without their signs, to 0.09. The state that counts as parallel spins has a net moment of 1.73 μB per formula unit. DFT often gives a metal weak moments that the real one lacks, so this one's may not be real.", "This is the lowest state found from 19 collinear starts. The list's distances and energies, per Ba or Ge atom, are from rougher runs with fewer k-points, on the structure relaxed from parallel spins. With the two compared states relaxed and with the full k-points, this state lies 12.7 meV per Ba or Ge atom below parallel spins. Most of the moment lies outside the spheres of the atoms that count as magnetic, so these energies aren't couplings between those atoms' spins. The list leaves out the starts that lost their opposed spins, or that were compared only on other k-points, and some higher states."]}}